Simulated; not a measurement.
{"formula": "Hf2MoO4(PO4)2", "space_group": "Pbcn", "property": "electric field gradients and quadrupole couplings", "method": {"name": "r²SCAN", "program": "dft", "known_error": "In our tests on 74 crystals, 83 quadrupole couplings of various elements lay typically 10% from the measured ones, and within 25% four times in five, though small ones can be far off."}, "notes": ["The gradients are for atoms at rest. Vzz is the tensor's principal value of largest size. A coupling is the size of eQVzz/h, for the isotope's tabulated quadrupole moment Q (Stone, IAEA, INDC(NDS)-0833, 2021). A site's number counts its element's sites in the structure's order.", "Spin–orbit coupling is left out, which can move the gradients at and beside Hf. In our tests it moved some heavy elements' by next to nothing, and Bi's in Bi₂Se₃ by over half.", "The remaining notes are on the crystal's structure and ground state.", "In a wide-gap oxide of Ti, V, Nb, Ta, Mo or W, the gap in r²SCAN is typically 0 to 15% below the measured edge of absorption, by our tests."], "structure": {"cell": {"a": 12.316, "b": 9.174, "c": 9.339}, "sites": [["Hf", "8d", 0.13, 0.2263, 0.0479], ["Mo", "4c", 0, 0.5382, 0.25], ["P", "8d", 0.1439, 0.1163, 0.3945], ["O", "8d", 0.028, 0.1701, 0.4167], ["O", "8d", 0.0698, 0.3502, 0.8728], ["O", "8d", 0.0939, 0.4261, 0.1603], ["O", "8d", 0.1517, 0.0467, 0.9279], ["O", "8d", 0.1772, 0.1412, 0.2379], ["O", "8d", 0.2201, 0.1996, 0.4945]], "relaxed_in": "r²SCAN", "starting_structure": "a guess, made by putting other elements into another crystal's structure, and relaxing or resizing it with learned potentials"}, "values": {"sites": {"Hf": {"Vzz_1e21_V_per_m2": -12.3, "asymmetry": 0.26, "isotope": "177Hf", "quadrupole_coupling_size_MHz": 1001, "highest_NQR_line_MHz": 213}, "Mo": {"Vzz_1e21_V_per_m2": 1.5, "asymmetry": 0.45, "isotope": "95Mo", "quadrupole_coupling_size_MHz": 0.797, "highest_NQR_line_MHz": 0.231}, "P": {"Vzz_1e21_V_per_m2": 0.47, "asymmetry": 0.79}, "O1": {"Vzz_1e21_V_per_m2": 9.62, "asymmetry": 0.03, "Vzz_axis": "towards a neighbouring P", "isotope": "17O", "quadrupole_coupling_size_MHz": 5.95, "highest_NQR_line_MHz": 1.79}, "O2": {"Vzz_1e21_V_per_m2": 3.53, "asymmetry": 0.07, "Vzz_axis": "towards a neighbouring Mo", "isotope": "17O", "quadrupole_coupling_size_MHz": 2.18, "highest_NQR_line_MHz": 0.654}, "O3": {"Vzz_1e21_V_per_m2": 3.02, "asymmetry": 0.07, "Vzz_axis": "towards a neighbouring Mo", "isotope": "17O", "quadrupole_coupling_size_MHz": 1.87, "highest_NQR_line_MHz": 0.56}, "O4": {"Vzz_1e21_V_per_m2": 9.5, "asymmetry": 0.09, "Vzz_axis": "towards a neighbouring P", "isotope": "17O", "quadrupole_coupling_size_MHz": 5.88, "highest_NQR_line_MHz": 1.76}, "O5": {"Vzz_1e21_V_per_m2": 9.35, "asymmetry": 0.05, "Vzz_axis": "towards a neighbouring P", "isotope": "17O", "quadrupole_coupling_size_MHz": 5.79, "highest_NQR_line_MHz": 1.74}, "O6": {"Vzz_1e21_V_per_m2": 9.23, "asymmetry": 0.08, "Vzz_axis": "towards a neighbouring P", "isotope": "17O", "quadrupole_coupling_size_MHz": 5.72, "highest_NQR_line_MHz": 1.71}}}, "ground_state": {"method": "r²SCAN", "program": "dft", "energy_above_hull_meV_per_atom": 0, "magnetic_order": "none"}, "notes_on_the_results": {"notes": ["By Löwdin's projections, O1's p orbital along the axis of Vzz holds 1.55 electrons, and the two across it 1.78 each on average; O4's p orbital along the axis of Vzz holds 1.54 electrons, and the two across it 1.77 each on average; O5's p orbital along the axis of Vzz holds 1.55 electrons, and the two across it 1.77 each on average. These counts move charge from anions to cations, so they compare only between sites with like neighbours, and to about 0.03 electron. In our tests such counts followed large changes of a gradient, but not always those of about 10%."]}, "run_times": {"this_property": ["r²SCAN single point with electric field gradients (68 atoms, 36 k-points): 24 s on 16 vCPUs (AMD EPYC).", "r²SCAN single point (68 atoms, 36 k-points): 44 s on 16 vCPUs (AMD EPYC).", "Together these used 18 vCPU-minutes."]}}